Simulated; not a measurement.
{"formula": "Pd6Pt2Bi", "space_group": "C2/m", "property": "relaxed structure and formation energy", "method": {"name": "r²SCAN", "program": "dft", "known_error": "On alloys and other crystals with few anions or none in our tests, it missed measured formation enthalpies by 0.05 eV per atom and volumes by 1.5% on average. Its competing phases and elements may have used any of our builds. Put on one zero, their energies agreed within 0.13 meV per atom in nine of ten, but about one magnetic run in fifty ended in another state."}, "notes": ["A learned potential took the relaxation's first steps, and DFT finished it. No distortion of lower symmetry was looked for, except any that an order of spins or orbitals brings, so the crystal may be unstable against one.", "The values with spin–orbit coupling rest on a further run, with no atom moved. All the others leave it out. In our tests on four compounds of Pb, formation energies lay 0.12 eV per atom below measured enthalpies on average without the coupling, and 0.03 below with it.", "The hull is built from a list of measured and predicted phases of these elements, in the same method. Most of those were relaxed by a learned potential and then loosely by DFT, which in a few left the potential's cell as it was.", "In our tests the cohesive energies of 22 transition metals missed by 0.4 eV per atom on average, and a compound carries its elements' errors in proportion.", "Without spin–orbit coupling, which lowers free atoms of Tl, Pb, Bi and Po, the cohesive energy is too high.", "The states at the Fermi level are averaged over about 0.1 eV.", "A label such as Pd1 counts that element's sites, in the structure's order.", "The formation energy is relative to fcc Pd (ferromagnetic in r²SCAN, unlike the real metal; the moments lower that metal by about 10 meV per Pd atom), fcc Pt and rhombohedral Bi.", "Our list of phases has no other structure of this formula, so none was compared."], "structure": {"cell": {"a": 11.67, "b": 4.068, "c": 6.355, "beta": 107.9}, "sites": [["Pd", "4i", 0.1122, 0, 0.6644], ["Pd", "4i", 0.2238, 0, 0.3359], ["Pd", "4i", 0.3321, 0, 0.0009], ["Pt", "4i", 0.4424, 0, 0.6548], ["Bi", "2a", 0, 0, 0]], "relaxed_in": "r²SCAN", "before_relaxation": {"source": "a calculated one from the Alexandria database", "space_group": "C2/m", "cell": {"a": 11.76, "b": 4.118, "c": 6.408, "beta": 107.89}, "sites": [["Pd", "4i", 0.1119, 0, 0.6645], ["Pd", "4i", 0.2237, 0, 0.3362], ["Pd", "4i", 0.3324, 0, 0.0013], ["Pt", "4i", 0.4424, 0, 0.6543], ["Bi", "2a", 0, 0, 0]]}}, "values": {"formation_energy_eV_per_atom": -0.096, "energy_above_hull_meV_per_atom": 45, "cohesive_energy_eV_per_atom": 4.35, "band_gap_eV": 0.0, "states_at_fermi_level_per_eV_per_atom": 0.97, "unenhanced_sommerfeld_coefficient_mJ_per_K2_per_mol_of_atoms": 2.3, "density_g_per_cm3": 14.32, "volume_Å3_per_atom": 15.95, "magnetic_order": "none", "formation_energy_with_spin_orbit_eV_per_atom": -0.062, "band_gap_with_spin_orbit_eV": 0.0, "states_at_fermi_level_with_spin_orbit_per_eV_per_atom": 1.01, "dimensions_of_bonding": 3, "is_polar": false, "nearest_neighbours_Å": {"Pt–Pt": 2.7, "Pd–Pt": 2.73, "Pd–Pd": 2.78, "Pd–Bi": 2.82}, "neighbours": {"Pd1": "7 Pd at 2.78 to 2.87 Å, 4 Pt (2 at 2.80 and 2 at 2.83 Å) and 1 Bi at 2.82 Å [cuboctahedron]", "Pd2": "3 Pt (1 at 2.73 and 2 at 2.82 Å), 8 Pd at 2.78 to 2.88 Å and 1 Bi at 2.82 Å [cuboctahedron]", "Pd3": "8 Pd (4 at 2.79, 2 at 2.87 and 2 at 2.88 Å), 2 Bi at 2.83 Å and 2 Pt at 2.86 and 2.87 Å [cuboctahedron]", "Pt": "1 Pt at 2.70 Å, 9 Pd at 2.73 to 2.87 Å and 2 Bi at 2.91 Å [cuboctahedron]", "Bi": "8 Pd (4 at 2.82 and 4 at 2.83 Å) and 4 Pt at 2.91 Å [cuboctahedron]"}, "lowest_mixture_of_other_formulas": [{"formula": "Pd5Bi", "space_group": "C2/m", "share_of_atoms": 0.667, "formation_energy_eV_per_atom": -0.195, "structure_is_from": "Alexandria"}, {"formula": "Pd3Pt5", "space_group": "R-3m", "share_of_atoms": 0.222, "formation_energy_eV_per_atom": -0.036, "structure_is_from": "Alexandria"}, {"formula": "PdPt3", "space_group": "Cmmm", "share_of_atoms": 0.111, "formation_energy_eV_per_atom": -0.03, "structure_is_from": "Alexandria"}], "energy_above_that_mixture_meV_per_atom": 45}, "notes_on_the_results": {"notes": ["No lower state came from starting with parallel or opposed spins."]}, "run_times": {"relaxation_and_ground_state": ["The learned potential PET-MAD, first guess at the structure, which DFT may not use (9 atoms): 16 s on 4 vCPUs (AMD EPYC).", "r²SCAN single point, 18 runs (9 atoms): from 12 s (225 k-points, light settings) to 37 s (225 k-points, spin-polarised, light settings) on 4 vCPUs, summing to 6.7 min.", "r²SCAN single point, 5 runs: from 9 s (9 atoms, 672 k-points) to 34 s (18 atoms, 144 k-points, spin-polarised, light settings) on 16 vCPUs (AMD EPYC), summing to 1.9 min.", "r²SCAN relaxation (9 atoms, 288 k-points, 5 steps): 11 s on 16 vCPUs (AMD EPYC).", "r²SCAN single point with band energies (9 atoms, 360 k-points, bands at 463 k-points): 13 s on 16 vCPUs (AMD EPYC).", "r²SCAN single point with density of states (9 atoms, 135 k-points, 1,080-point k-mesh for the density of states): 8 s on 16 vCPUs (AMD EPYC).", "r²SCAN+SOC single point with density of states (9 atoms, 135 k-points, 1,080-point k-mesh for the density of states): 33 s on 16 vCPUs (AMD EPYC).", "Together these used 75 vCPU-minutes."]}}